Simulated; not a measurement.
{"material": "TiC on AlGaN₂(000-1)", "family": "contacts to nitride semiconductors", "design": {"semiconductor": "AlGaN2", "face": "(000-1)", "contact": "TiC"}, "name": "TiC on AlGaN₂(000-1)", "semiconductor": "AlGaN2", "semiconductor_face": "(000-1)", "contact": "TiC", "contact_structure": "rock salt", "contact_space_group": "Fm-3m", "spin": "none, so any magnetic order is left out", "terminating_element": null, "segregated_element": null, "method": "Periodic cells of alternating semiconductor and contact, each with two interfaces and its own orientation of the contact, which takes the strain. The learned potential PET-MAD chose each cell's endings and arrangement. Our DFT code then relaxed all but the semiconductor's middle in r²SCAN (PAW, 480 eV). A barrier joins r²SCAN's Fermi level to the bulk's HSE06 band edges through the electrostatic potential in that middle, with spin–orbit coupling in the valence edge. It is the named face's, and the interface energy is the mean of that face's and the opposite one's. The interface energy is against the bulk semiconductor and the strained contact, whose strain energy is the learned potential's, at the chemical potentials given, which are in the middle of any range that is left free, and against the pure element for any added atoms. That with no reservoir has each cell at the potentials that favour it least, of those that the two crystals allow with the difference between the two mixed elements held as given. A relaxation has settled once its forces are under 0.12 eV/Å and the next step promises under 0.03 eV, or once they are under 0.35 eV/Å and two steps have gained under 0.03 eV.", "check_against_measurements": {"summary": "This method failed its comparison with measurements on such contacts. Against published electron barriers of 13 contacts on GaN and AlN, it was 1.16 eV off (root mean square), though studies of n-type and p-type layers differ by more than that among themselves. Within one study, the difference between two contacts was 1.00 eV off, which is worse than the 0.42 eV of predicting none. AlGaN₂, BN, most compounds and interface energies are unchecked. That comparison came before the search was made to favour stoichiometric faces, and a rerun of most of its cases was still worse than predicting none. The calculated gaps of GaN and AlN are 3.15 and 5.61 eV, against a measured 3.43 (Liu et al., MRS Proceedings) and 6.02 (Physical Review B 82, 075208, 2010). So these values are this method's, and aren't known to be a real contact's.", "properties": {}}, "notes": ["across this face the ordered alloy is a stack of pure planes, and each face is tried with only three of its four endings, so which parent compound's layer the contact meets, and a surplus of up to a plane, needn't be a preference", "on this polar face the barrier is rough, as the potential's slope in the semiconductor's middle is followed in a straight line to the face", "every interface is clean and at 0 K; the search lets the outer 3 to 4 Å of each crystal mix, which for a reactive metal can take up most or all of the contact, as that may be only 11 Å thick", "the search is short and can miss the lowest arrangement, and the barriers have no image lowering or band bending", "the k-mesh is shifted to leave out the zone's centre, so states at a band's very edge aren't sampled; a negative barrier means that the Fermi level lies in the band, and its size is rough", "VASP supplied the band edges' small steps from the k-mesh to the true extrema, and the spin–orbit shift", "the two mixed elements' chemical potentials differ as the energies of formation of AlN and GaN do, or as nearly as the contact allows", "in choosing the cells, any more or less N than a stoichiometric face has was priced at whichever end of the semiconductor's range of chemical potentials favours it least", "AlGaN₂ is an ordered crystal, which stands for the alloy with equal parts", "the search could add or remove outer atoms, so the element that meets the contact needn't be the one that usually ends this face"], "caution": "Some of these results are doubtful; see the notes after them.", "electron_barrier_eV": 0.98, "hole_barrier_eV": 3.21, "hse06_band_gap_eV": 4.18, "interface_energy_J_per_m2": -1.23, "interface_energy_with_no_reservoir_J_per_m2": 0.94, "values_are": "means over the cells", "cells_without_a_result": 0, "barrier_standard_error_eV": 0.19, "barrier_standard_error_is": "from the 0.27 eV by which such a contact's cells usually scatter", "chemical_potentials_against_the_elements_eV": {"Al": -2.6, "Ga": -0.65, "N": -0.65, "Ti": -1.04, "C": -1.04}, "cells": [{"contact_face": "(111)", "contact_strains_percent": [2.8, 2.8], "area_angstrom2": 25.7, "formula": "C14Al11Ga12N27Ti19", "electron_barrier_eV": 0.79, "hole_barrier_eV": 3.39, "interface_energy_J_per_m2": -1.45, "rough_electron_barrier_at_the_opposite_face_eV": 2.21, "k_mesh": [6, 6, 1], "largest_force_eV_per_angstrom": 0.098, "relaxation_settled": true, "thickest_mixed_layer_angstrom": 0.4, "contact_atoms": 33, "contact_atoms_over_3.6_angstrom_from_the_semiconductors": 18, "structure_from_the_learned_potential": {"lattice_angstrom": [[4.718, 2.724, 0.0], [-4.718, 2.724, 0.0], [1.575, -0.919, 35.701]], "species": ["Ti", "Ti", "Ti", "C", "C", "Ti", "Ti", "Ti", "N", "N", "N", "Ga", "Ga", "Ga", "N", "N", "N", "Al", "Al", "Al", "N", "N", "N", "Ga", "Ga", "Ga", "N", "N", "N", "Al", "Al", "Al", "N", "N", "N", "Ga", "Ga", "Ga", "N", "N", "N", "Al", "Al", "Al", "N", "N", "N", "Ga", "Ga", "Ga", "N", "N", "N", "Al", "Al", "Ti", "N", "N", "N", "Ti", "Ti", "Ti", "C", "C", "C", "Ti", "Ti", "Ti", "C", "C", "C", "Ti", "Ti", "Ti", "C", "C", "C", "Ti", "Ti", "Ti", "C", "C", "C"], "cartesian_positions_angstrom": [[-1.574, 1.064, -13.485], [0.132, 3.557, -13.484], [-3.28, 3.557, -13.484], [1.571, 4.539, -12.132], [-0.002, 1.816, -12.132], [1.405, 2.82, -10.773], [-4.546, 2.82, -10.774], [-1.57, 2.526, -10.776], [-3.094, 3.66, -9.887], [3.146, 3.572, -9.889], [-0.051, 3.659, -9.888], [-0.008, 3.636, -7.92], [3.147, 3.62, -7.92], [1.583, 0.912, -7.919], [-1.572, 2.717, -7.279], [0.006, 0.002, -7.28], [1.569, 2.726, -7.28], [-1.571, 2.722, -5.375], [0.003, 0.0, -5.375], [1.573, 2.724, -5.375], [-3.144, 3.631, -4.815], [-1.572, 0.906, -4.815], [-0.0, 3.631, -4.815], [-3.145, 3.632, -2.846], [-1.573, 0.908, -2.846], [0.0, 3.632, -2.846], [-1.573, 2.724, -2.178], [0.0, 0.0, -2.178], [1.573, 2.724, -2.178], [-1.573, 2.724, -0.286], [0.0, 0.0, -0.286], [1.573, 2.724, -0.286], [-3.145, 3.632, 0.286], [-1.573, 0.908, 0.286], [0.0, 3.632, 0.286], [-3.145, 3.632, 2.252], [-1.573, 0.908, 2.252], [0.0, 3.632, 2.252], [-1.573, 2.724, 2.919], [0.0, 0.0, 2.919], [1.573, 2.724, 2.919], [-1.572, 2.725, 4.791], [0.001, 0.0, 4.791], [1.574, 2.724, 4.796], [-3.145, 3.631, 5.401], [-1.572, 0.908, 5.4], [-0.001, 3.632, 5.4], [-1.554, 0.92, 7.33], [-0.02, 3.644, 7.33], [-3.146, 3.61, 7.331], [1.572, 2.726, 8.029], [-1.573, 2.725, 8.04], [-0.001, 5.449, 8.04], [-1.572, 2.725, 9.909], [-0.0, 5.449, 9.909], [1.573, 2.725, 9.969], [-3.146, 3.571, 10.526], [-0.052, 3.663, 10.527], [-1.52, 0.939, 10.528], [1.574, 0.92, 12.58], [3.134, 3.623, 12.581], [0.013, 3.623, 12.582], [-3.145, 1.821, 13.528], [-0.006, 1.808, 13.528], [-1.564, 4.532, 13.528], [-0.0, 5.446, 14.947], [-1.574, 2.721, 14.947], [1.573, 2.721, 14.955], [-3.144, 3.628, 16.093], [3.146, 3.626, 16.093], [0.002, 3.626, 16.096], [1.569, 4.534, 17.356], [-1.566, 4.533, 17.356], [0.001, 1.817, 17.356], [1.577, 2.715, 18.592], [-1.574, 2.715, 18.591], [0.002, 5.444, 18.591], [-3.143, 3.626, 19.764], [3.147, 3.625, 19.764], [0.002, 3.626, 19.839], [1.557, 4.52, 21.107], [-1.555, 4.521, 21.104], [0.001, 1.827, 21.104]]}, "structure_relaxed_in_r2scan": {"lattice_angstrom": [[4.718, 2.724, 0.0], [-4.718, 2.724, 0.0], [1.573, -0.914, 35.626]], "species": ["Ti", "Ti", "Ti", "C", "C", "Ti", "Ti", "Ti", "N", "N", "N", "Ga", "Ga", "Ga", "N", "N", "N", "Al", "Al", "Al", "N", "N", "N", "Ga", "Ga", "Ga", "N", "N", "N", "Al", "Al", "Al", "N", "N", "N", "Ga", "Ga", "Ga", "N", "N", "N", "Al", "Al", "Al", "N", "N", "N", "Ga", "Ga", "Ga", "N", "N", "N", "Al", "Al", "Ti", "N", "N", "N", "Ti", "Ti", "Ti", "C", "C", "C", "Ti", "Ti", "Ti", "C", "C", "C", "Ti", "Ti", "Ti", "C", "C", "C", "Ti", "Ti", "Ti", "C", "C", "C"], "cartesian_positions_angstrom": [[-1.573, 1.043, -13.439], [0.116, 3.567, -13.438], [-3.262, 3.567, -13.439], [1.573, 4.54, -12.105], [0.0, 1.818, -12.105], [1.411, 2.818, -10.775], [-4.556, 2.818, -10.776], [-1.572, 2.539, -10.775], [-3.098, 3.66, -9.882], [3.146, 3.578, -9.883], [-0.048, 3.66, -9.882], [-0.008, 3.637, -7.943], [3.146, 3.623, -7.943], [1.581, 0.913, -7.943], [-1.573, 2.719, -7.273], [0.004, 0.003, -7.273], [1.568, 2.727, -7.273], [-1.573, 2.722, -5.385], [0.002, 0.001, -5.385], [1.571, 2.725, -5.385], [-3.144, 3.632, -4.8], [-1.573, 0.907, -4.8], [-0.001, 3.632, -4.8], [-3.145, 3.632, -2.846], [-1.573, 0.908, -2.846], [0.0, 3.632, -2.846], [-1.573, 2.724, -2.178], [0.0, 0.0, -2.178], [1.573, 2.724, -2.178], [-1.573, 2.724, -0.286], [0.0, 0.0, -0.286], [1.573, 2.724, -0.286], [-3.145, 3.632, 0.286], [-1.573, 0.908, 0.286], [0.0, 3.632, 0.286], [-3.145, 3.632, 2.252], [-1.573, 0.908, 2.252], [0.0, 3.632, 2.252], [-1.573, 2.724, 2.919], [0.0, 0.0, 2.919], [1.573, 2.724, 2.919], [-1.572, 2.725, 4.806], [-0.001, -0.0, 4.806], [1.574, 2.723, 4.808], [-3.146, 3.63, 5.386], [-1.572, 0.909, 5.386], [0.001, 3.632, 5.386], [-1.573, 0.907, 7.342], [0.001, 3.632, 7.342], [-3.145, 3.632, 7.342], [1.573, 2.724, 8.025], [-1.572, 2.723, 8.009], [0.0, 5.448, 8.009], [-1.573, 2.723, 9.894], [0.0, 5.447, 9.895], [1.573, 2.724, 10.08], [-3.145, 3.554, 10.5], [-0.067, 3.669, 10.5], [-1.506, 0.946, 10.5], [1.573, 0.954, 12.576], [3.104, 3.605, 12.576], [0.042, 3.606, 12.577], [-3.145, 1.823, 13.553], [-0.008, 1.809, 13.551], [-1.563, 4.533, 13.552], [0.001, 5.446, 14.942], [-1.574, 2.72, 14.942], [1.574, 2.722, 14.962], [-3.145, 3.63, 16.091], [3.146, 3.628, 16.092], [0.0, 3.628, 16.097], [1.57, 4.536, 17.347], [-1.568, 4.534, 17.347], [-0.0, 1.817, 17.346], [1.575, 2.718, 18.579], [-1.575, 2.719, 18.578], [0.0, 5.446, 18.578], [-3.145, 3.629, 19.741], [3.146, 3.628, 19.741], [0.001, 3.628, 19.798], [1.564, 4.53, 21.075], [-1.564, 4.531, 21.074], [0.0, 1.82, 21.074]]}}, {"contact_face": "(111)", "contact_strains_percent": [2.8, 2.8], "area_angstrom2": 25.7, "formula": "C14Al11Ga13N27Ti18", "electron_barrier_eV": 1.16, "hole_barrier_eV": 3.02, "interface_energy_J_per_m2": -1.01, "rough_electron_barrier_at_the_opposite_face_eV": 2.38, "k_mesh": [6, 6, 1], "largest_force_eV_per_angstrom": 0.094, "relaxation_settled": true, "thickest_mixed_layer_angstrom": 0.0, "contact_atoms": 32, "contact_atoms_over_3.6_angstrom_from_the_semiconductors": 18, "structure_from_the_learned_potential": {"lattice_angstrom": [[4.718, 2.724, 0.0], [-4.718, 2.724, 0.0], [1.574, 0.899, 35.655]], "species": ["Ti", "Ti", "Ti", "C", "C", "Ti", "Ti", "Ti", "N", "N", "N", "Ga", "Ga", "Ga", "N", "N", "N", "Al", "Al", "Al", "N", "N", "N", "Ga", "Ga", "Ga", "N", "N", "N", "Al", "Al", "Al", "N", "N", "N", "Ga", "Ga", "Ga", "N", "N", "N", "Al", "Al", "Al", "N", "N", "N", "Ga", "Ga", "Ga", "N", "N", "N", "Al", "Al", "Ga", "N", "N", "N", "Ti", "Ti", "Ti", "C", "C", "C", "Ti", "Ti", "Ti", "C", "C", "C", "Ti", "Ti", "Ti", "C", "C", "C", "Ti", "Ti", "Ti", "C", "C", "C"], "cartesian_positions_angstrom": [[1.437, 0.986, -13.489], [3.143, 3.478, -13.486], [0.132, 3.71, -13.487], [1.571, 2.724, -12.136], [-0.002, 5.447, -12.136], [1.401, 4.44, -10.778], [3.145, 2.011, -10.776], [0.169, 1.717, -10.777], [-0.055, 3.599, -9.891], [-1.572, 0.969, -9.89], [-3.091, 3.599, -9.892], [-1.571, 0.917, -7.92], [-3.135, 3.626, -7.921], [-0.007, 3.626, -7.92], [0.001, -0.001, -7.286], [1.573, 2.723, -7.286], [-1.572, 2.723, -7.267], [-1.572, 2.724, -5.37], [0.001, -0.001, -5.38], [1.574, 2.723, -5.38], [-3.146, 3.632, -4.813], [-1.572, 0.905, -4.814], [0.002, 3.632, -4.813], [-3.145, 3.632, -2.846], [-1.573, 0.908, -2.846], [0.0, 3.632, -2.846], [-1.573, 2.724, -2.178], [0.0, 0.0, -2.178], [1.573, 2.724, -2.178], [-1.573, 2.724, -0.286], [0.0, 0.0, -0.286], [1.573, 2.724, -0.286], [-3.145, 3.632, 0.286], [-1.573, 0.908, 0.286], [0.0, 3.632, 0.286], [-3.145, 3.632, 2.252], [-1.573, 0.908, 2.252], [0.0, 3.632, 2.252], [-1.573, 2.724, 2.919], [0.0, 0.0, 2.919], [1.573, 2.724, 2.919], [-1.571, 2.724, 4.8], [0.001, 0.0, 4.8], [1.574, 2.724, 4.803], [-3.145, 3.63, 5.396], [-1.571, 0.908, 5.396], [-0.001, 3.632, 5.396], [-3.145, 3.625, 7.339], [-0.007, 3.638, 7.339], [-1.566, 0.913, 7.339], [1.572, 2.725, 8.003], [-4.718, 2.725, 8.04], [-1.572, 2.725, 8.04], [0.002, 0.001, 9.904], [-1.571, 2.726, 9.904], [1.574, 2.726, 9.913], [-3.144, 3.582, 10.538], [-0.043, 3.659, 10.539], [-1.527, 0.935, 10.539], [0.0, 3.631, 12.531], [-3.143, 3.627, 12.531], [-1.567, 0.908, 12.531], [1.576, 2.72, 13.471], [-1.569, 2.72, 13.475], [0.004, 5.444, 13.475], [-1.572, 4.535, 14.908], [0.002, 1.81, 14.908], [1.576, 4.534, 14.908], [3.149, 3.625, 16.042], [-3.142, 3.625, 16.042], [0.003, 3.625, 16.044], [0.002, 5.435, 17.311], [-1.566, 2.72, 17.311], [1.57, 2.72, 17.312], [1.577, 4.534, 18.543], [0.002, 1.805, 18.543], [-1.574, 4.534, 18.543], [3.147, 3.624, 19.717], [-3.145, 3.623, 19.717], [0.001, 3.624, 19.792], [0.0, 5.419, 21.057], [-1.555, 2.726, 21.056], [1.554, 2.726, 21.057]]}, "structure_relaxed_in_r2scan": {"lattice_angstrom": [[4.718, 2.724, 0.0], [-4.718, 2.724, 0.0], [1.576, 0.903, 35.585]], "species": ["Ti", "Ti", "Ti", "C", "C", "Ti", "Ti", "Ti", "N", "N", "N", "Ga", "Ga", "Ga", "N", "N", "N", "Al", "Al", "Al", "N", "N", "N", "Ga", "Ga", "Ga", "N", "N", "N", "Al", "Al", "Al", "N", "N", "N", "Ga", "Ga", "Ga", "N", "N", "N", "Al", "Al", "Al", "N", "N", "N", "Ga", "Ga", "Ga", "N", "N", "N", "Al", "Al", "Ga", "N", "N", "N", "Ti", "Ti", "Ti", "C", "C", "C", "Ti", "Ti", "Ti", "C", "C", "C", "Ti", "Ti", "Ti", "C", "C", "C", "Ti", "Ti", "Ti", "C", "C", "C"], "cartesian_positions_angstrom": [[1.458, 0.973, -13.444], [3.145, 3.5, -13.445], [0.114, 3.697, -13.444], [1.572, 2.724, -12.11], [-0.0, 5.448, -12.11], [1.413, 4.448, -10.785], [3.145, 1.999, -10.783], [0.159, 1.724, -10.785], [-0.046, 3.606, -9.883], [-1.573, 0.96, -9.884], [-3.1, 3.606, -9.883], [-1.573, 0.917, -7.942], [-3.138, 3.628, -7.942], [-0.008, 3.628, -7.942], [-0.0, 0.0, -7.274], [1.573, 2.724, -7.274], [-1.573, 2.724, -7.26], [-1.573, 2.724, -5.379], [-0.0, 0.0, -5.387], [1.573, 2.724, -5.387], [-3.146, 3.633, -4.798], [-1.573, 0.907, -4.798], [0.001, 3.633, -4.798], [-3.145, 3.632, -2.846], [-1.573, 0.908, -2.846], [0.0, 3.632, -2.846], [-1.573, 2.724, -2.178], [0.0, 0.0, -2.178], [1.573, 2.724, -2.178], [-1.573, 2.724, -0.286], [0.0, 0.0, -0.286], [1.573, 2.724, -0.286], [-3.145, 3.632, 0.286], [-1.573, 0.908, 0.286], [0.0, 3.632, 0.286], [-3.145, 3.632, 2.252], [-1.573, 0.908, 2.252], [0.0, 3.632, 2.252], [-1.573, 2.724, 2.919], [0.0, 0.0, 2.919], [1.573, 2.724, 2.919], [-1.572, 2.723, 4.808], [0.001, -0.001, 4.808], [1.573, 2.723, 4.812], [-3.145, 3.629, 5.389], [-1.57, 0.908, 5.389], [-0.001, 3.632, 5.389], [-3.144, 3.623, 7.348], [-0.005, 3.634, 7.348], [-1.565, 0.91, 7.348], [1.574, 2.722, 7.982], [-4.717, 2.722, 8.022], [-1.571, 2.722, 8.022], [0.002, -0.003, 9.917], [-1.571, 2.721, 9.917], [1.574, 2.721, 9.932], [-3.144, 3.579, 10.521], [-0.041, 3.654, 10.52], [-1.528, 0.93, 10.52], [0.001, 3.628, 12.552], [-3.143, 3.626, 12.551], [-1.569, 0.904, 12.551], [1.575, 2.719, 13.506], [-1.57, 2.718, 13.503], [0.003, 5.442, 13.502], [-1.573, 4.536, 14.91], [0.004, 1.811, 14.91], [1.577, 4.534, 14.909], [3.148, 3.626, 16.051], [-3.142, 3.627, 16.051], [0.003, 3.626, 16.056], [0.003, 5.437, 17.302], [-1.566, 2.72, 17.302], [1.572, 2.72, 17.304], [1.578, 4.536, 18.535], [0.003, 1.809, 18.536], [-1.572, 4.536, 18.535], [3.149, 3.627, 19.696], [-3.143, 3.626, 19.696], [0.003, 3.626, 19.75], [0.003, 5.433, 21.03], [-1.561, 2.724, 21.03], [1.566, 2.724, 21.031]]}}], "notes_on_the_results": {"notes": ["in cell 1 one or more of the contact's atoms have at least four N neighbours, as in their nitride, which the mixed layer's thickness can miss; the barrier is that of this reacted interface", "in cells 1 and 2 the two interfaces together hold much more N than the semiconductor's formula gives, as the search could add and remove atoms; a real contact with less N to draw on could have another barrier", "a negative interface energy may mean that the two crystals gain by reacting, or may come from where a free chemical potential was put in its range. The barrier is that of the arrangements found, and another search could give a different one", "the search could add or remove atoms at the chemical potentials given, as if from a reservoir, and the interface energy includes what that gained; had the two crystals been their only source, with pure elements left over or the alloy's proportions shifted, the same cells would give 0.94 J/m², or less if those elements reacted in turn"]}, "run_times": ["structure search with the learned potential PET-MAD, 3 runs (83 to 196 atoms): 447 to 1,187 s each on 16 vCPUs (AMD EPYC).", "r²SCAN relaxation in our DFT code, 2 runs (83 atoms): 119 to 132 s each on 16 vCPUs (AMD EPYC).", "r²SCAN single point in our DFT code (83 atoms): 215 s on 16 vCPUs (AMD EPYC).", "r²SCAN single point in our DFT code (83 atoms): 103 s on 16 vCPUs (Intel Xeon)."]}